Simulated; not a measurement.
{"formula": "Zn3In", "space_group": "Cmcm", "property": "electric field gradients and quadrupole couplings", "method": {"name": "r²SCAN", "program": "dft", "known_error": "In our tests on 74 crystals, 83 quadrupole couplings of various elements lay typically 10% from the measured ones, and within 25% four times in five, though small ones can be far off."}, "notes": ["The gradients are for atoms at rest. Vzz is the tensor's principal value of largest size. A coupling is the size of eQVzz/h, for the isotope's tabulated quadrupole moment Q (Stone, IAEA, INDC(NDS)-0833, 2021). A site's number counts its element's sites in the structure's order.", "Spin–orbit coupling is left out, which can move the gradients at and beside In. In our tests it moved some heavy elements' by next to nothing, and Bi's in Bi₂Se₃ by over half."], "caution": "Some of these results are doubtful; see the notes after them.", "values": {"sites": {"Zn1": {"Vzz_1e21_V_per_m2": 3.73, "asymmetry": 0.13, "isotope": "67Zn", "quadrupole_coupling_size_MHz": 11.0, "highest_NQR_line_MHz": 3.29}, "Zn2": {"Vzz_1e21_V_per_m2": 3.25, "asymmetry": 0.42, "isotope": "67Zn", "quadrupole_coupling_size_MHz": 9.6, "highest_NQR_line_MHz": 2.79}, "In": {"Vzz_1e21_V_per_m2": -4.28, "asymmetry": 0.43, "Vzz_axis": "along a", "isotope": "115In", "quadrupole_coupling_size_MHz": 79.9, "highest_NQR_line_MHz": 13.1}}}, "structure": {"cell": {"a": 5.252, "b": 12.669, "c": 4.238}, "sites": [["Zn", "4c", 0, 0.1169, 0.25], ["Zn", "8g", 0.2404, 0.4289, 0.25], ["In", "4c", 0, 0.7037, 0.25]], "relaxed_in": "r²SCAN", "starting_structure": "a calculated one from the Alexandria database"}, "ground_state": {"method": "r²SCAN", "program": "dft", "energy_above_hull_meV_per_atom": 75, "magnetic_order": "none"}, "notes_on_the_results": {"notes": ["By Löwdin's projections, In's p orbital along the axis of Vzz holds 0.90 electrons, and the two across it 0.91 each on average. These counts move charge from anions to cations, so they compare only between sites with like neighbours, and to about 0.03 electron. In our tests an imbalance of under 0.2 electron followed the gradient poorly.", "At Zn1 and Zn2, a coarser mesh of k-points may change the gradient by up to a quarter, or by 0.04 × 10²¹ V/m² where it is small.", "The remaining notes are on the crystal's structure and ground state.", "Started from a learned potential's guess instead, DFT relaxes the crystal into another form, with space group Cmcm and 18.65 Å³ per atom, which is 8 meV per atom lower, and which the energy above the hull doesn't count.", "Learned potentials relaxed some other structures of this formula and put them higher, and DFT didn't calculate them, so one may still be lower."]}, "run_times": {"this_property": ["r²SCAN single point with electric field gradients, 2 runs (8 atoms): 13 s (1,296 k-points) and 18 s (2,880 k-points) on 16 vCPUs (AMD EPYC).", "r²SCAN single point (8 atoms, 648 k-points): 31 s on 4 vCPUs (AMD EPYC).", "Together these used 10 vCPU-minutes."]}}